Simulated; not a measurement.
{"formula": "K3BiBr6", "space_group": "P2_1/c", "property": "orbital make-up of the electronic states", "method": {"name": "r²SCAN+rVV10, with Löwdin's projections of the states", "program": "our DFT code", "known_error": "In our tests on 61 crystals, our DFT code and VASP agreed within 0.05 eV on a centre and 1 point on a share nine times in ten, but another choice of orbitals often changes a share by 10 to 60% of itself, and typically moves a centre by 0.1 eV, or by 0.3 for an early metal's d and 0.7 for a metal's p."}, "notes": ["Our DFT code projects the states on free atoms' orbitals, made orthogonal by Löwdin's method, and our own script averages over energy, so counts and shares are approximate.", "A shell's centre is the mean energy of the middle 80% of its filled states, over all its element's atoms, and its marks are the means around their 10% and 90% points. Its count includes its share of the bonds, so a formally empty shell has one too.", "Energies are from the valence-band top, and states are counted down to −17 eV. A shell may have gaps between its marks, so its centre is a mean and needn't be a level. Weight in a distant band can pull a mark far out, and the centre too.", "The shares of the highest filled and the lowest empty state are means over any states that are degenerate with them. Those within 0.3 eV can differ, since a flatter band nearby can outweigh that state.", "The rest of the states lies in shells that aren't named, such as most elements' outer s, or in no orbital, as between the atoms. Most metals' empty p shells aren't projected on, so their neighbours' counts and shares take in part of that weight.", "These states are calculated without spin–orbit coupling, which would split Bi 6p and Br 4p.", "The remaining notes are on the crystal's structure and ground state.", "Without spin–orbit coupling, the gap in r²SCAN+rVV10 of a compound of Pb, Bi or Po can be far wider than the real one, as it is in PbTe and Bi₂Te₃.", "With spin–orbit coupling a gap in r²SCAN+rVV10 is usually too narrow, so it needn't be nearer the real one than the gap without."], "structure": {"cell": {"a": 7.556, "b": 8.419, "c": 13.155, "beta": 122.73}, "sites": [["K", "2a", 0, 0, 0], ["K", "4e", 0.204, 0.0971, 0.7451], ["Bi", "2d", 0.5, 0, 0.5], ["Br", "4e", 0.1279, 0.1705, 0.4397], ["Br", "4e", 0.2687, 0.707, 0.4244], ["Br", "4e", 0.4095, 0.0576, 0.2621]], "relaxed_in": "r²SCAN+rVV10", "starting_structure": "a calculated one from the Open Quantum Materials Database"}, "values": {"filled_shells": {"K 3p": {"electrons_per_atom": 6.0, "centre_eV": -11.95, "lower_mark_eV": -12.0, "upper_mark_eV": -11.8}, "Bi 6s": {"electrons_per_atom": 2.0, "centre_eV": -9.05, "lower_mark_eV": -12.4, "upper_mark_eV": -2.4}, "Bi 6p": {"electrons_per_atom": 2.0, "centre_eV": null, "lower_mark_eV": null, "upper_mark_eV": -2.7}, "Br 4p": {"electrons_per_atom": 5.6, "centre_eV": -1.1, "lower_mark_eV": -2.6, "upper_mark_eV": -0.4}}, "shares_within_0.3_eV_of_the_valence_band_top_percent": {"Br 4p": 86, "Bi 6s": 12, "the rest": 1}, "shares_within_0.3_eV_of_the_conduction_band_bottom_percent": {"Bi 6p": 59, "Br 4p": 25, "the rest": 16}, "shares_of_the_highest_filled_state_percent": {"Br 4p": 87, "Bi 6s": 12, "the rest": 1}, "shares_of_the_lowest_empty_state_percent": {"Bi 6p": 59, "Br 4p": 20, "the rest": 22}}, "ground_state": {"method": "r²SCAN+rVV10", "program": "our DFT code", "energy_above_hull_meV_per_atom": 17, "magnetic_order": "none"}, "notes_on_the_results": {"notes": ["Part of Bi 6p lies far down, among the s bands, which pull its lower mark down to −12.3 eV, and can pull its centre too, which comes out at −3.62 eV, so neither is given as a value.", "The highest energy at which K 3p holds most of the states is −11.79 eV, and the next band begins 2.40 eV above that."]}, "run_times": {"this_property": ["Our DFT code, r²SCAN+rVV10 single point with density of states (20 atoms, 36 k-points, 280-point k-mesh for the density of states): 93 s on 16 vCPUs (Intel Xeon)."]}}